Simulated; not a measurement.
{"series": "Adatoms on Ru(0001) with Cu in a quarter of its top layer", "what_changes": "the adatom", "about": "These values are gathered from the members' own records, and the series may have further members that aren't given here. A pair of members is compared in the methods that have both. The methods disagree on it if two put it in opposite orders, each by more than any stated margin, and it's otherwise too close to tell if one is within that margin. Signs are counted likewise. A percentage is null where the mean size is within the margin. Agreement between methods doesn't show that they're right.", "quantities": [{"quantity": "barrier for hopping, in the easiest direction, in eV", "methods_and_checks": ["Plane-wave PAW in the DFT code. Sites and paths were searched on a learned potential that was corrected to each member's first method, and were converged in every semilocal one, while any hybrid's values are single points. A barrier for hopping is the highest saddle on the lowest route that was found from the adatom's lowest site to a copy of it, less that site's energy. On flat faces, mostly of metals, r²SCAN+rVV10's barriers have a median error of 26% against 87 measurements, which misses our mark of 20%. No strained, capped, alloyed or partly covered metal was among them."], "members": [{"member": "Co", "note": "Its own record lists a doubt.", "r²SCAN+rVV10": 0.412, "PBEsol": 0.793, "RPBE": 0.692}, {"member": "Cu", "note": "Its own record lists a doubt.", "r²SCAN+rVV10": 0.183, "PBEsol": 0.228, "RPBE": 0.225}, {"member": "Mo", "note": "Its own record lists a doubt.", "r²SCAN+rVV10": 1.331, "PBEsol": 1.302, "RPBE": 1.315}, {"member": "Ru", "note": "Its own record lists a doubt.", "r²SCAN+rVV10": 1.074, "PBEsol": 1.305, "RPBE": 1.271}, {"member": "W", "note": "Its own record lists a doubt.", "r²SCAN+rVV10": 1.448, "PBEsol": 1.418, "RPBE": 1.433}], "agreement": {"margin": 0.02, "all methods": {"on_each_member's_sign": {"agree": 5, "disagree": 0}, "on_each_pair's_order": {"agree": 9, "disagree": 0, "too_close_to_tell": 1}}, "PBEsol against r²SCAN+rVV10": {"on_each_member's_sign": {"agree": 5, "disagree": 0}, "on_each_pair's_order": {"agree": 9, "disagree": 0, "too_close_to_tell": 1}, "mean_difference": 0.12, "mean_absolute_difference_as_percent_of_the_mean_size": 16.1, "mean_absolute_difference_in_changes_between_members_as_percent_of_their_mean_size": 31.4}, "RPBE against r²SCAN+rVV10": {"on_each_member's_sign": {"agree": 5, "disagree": 0}, "on_each_pair's_order": {"agree": 10, "disagree": 0}, "mean_difference": 0.0976, "mean_absolute_difference_as_percent_of_the_mean_size": 12.4, "mean_absolute_difference_in_changes_between_members_as_percent_of_their_mean_size": 23.3}}}, {"quantity": "adsorption energy, in eV", "methods_and_checks": ["Plane-wave PAW in the DFT code. Sites and paths were searched on a learned potential that was corrected to each member's first method, and were converged in every semilocal one, while any hybrid's values are single points. An adsorption energy is from the clean slab and the free atom, and is negative where the atom binds. Against 26 measured adsorption energies of metal atoms, nearly all on metals, r²SCAN+rVV10's median error is 26% (0.53 eV; always guessing the measured median gives 15%), and it binds too strongly in 21. That misses our mark of 10%."], "members": [{"member": "Co", "note": "Its own record lists a doubt.", "r²SCAN+rVV10": -4.038, "PBEsol": -4.918, "RPBE": -3.639}, {"member": "Cu", "note": "Its own record lists a doubt.", "r²SCAN+rVV10": -3.55, "PBEsol": -3.558, "RPBE": -2.735}, {"member": "Mo", "note": "Its own record lists a doubt.", "r²SCAN+rVV10": -5.186, "PBEsol": -6.262, "RPBE": -4.946}, {"member": "Ru", "note": "Its own record lists a doubt.", "r²SCAN+rVV10": -5.54, "PBEsol": -6.552, "RPBE": -5.079}, {"member": "W", "note": "Its own record lists a doubt.", "r²SCAN+rVV10": -6.994, "PBEsol": -7.837, "RPBE": -6.484}], "agreement": {"margin": 0.02, "all methods": {"on_each_member's_sign": {"agree": 5, "disagree": 0}, "on_each_pair's_order": {"agree": 10, "disagree": 0}}, "PBEsol against r²SCAN+rVV10": {"on_each_member's_sign": {"agree": 5, "disagree": 0}, "on_each_pair's_order": {"agree": 10, "disagree": 0}, "mean_difference": -0.764, "mean_absolute_difference_as_percent_of_the_mean_size": 15.1, "mean_absolute_difference_in_changes_between_members_as_percent_of_their_mean_size": 27.5}, "RPBE against r²SCAN+rVV10": {"on_each_member's_sign": {"agree": 5, "disagree": 0}, "on_each_pair's_order": {"agree": 10, "disagree": 0}, "mean_difference": 0.485, "mean_absolute_difference_as_percent_of_the_mean_size": 9.6, "mean_absolute_difference_in_changes_between_members_as_percent_of_their_mean_size": 15.0}}}]}